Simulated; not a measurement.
{"material": "Hf₂Ga on InP(001)", "family": "metallic compounds on III–V and II–VI semiconductors", "design": {"semiconductor": "InP", "face": "(001)", "contact": "Hf2Ga"}, "name": "Hf₂Ga on InP(001)", "semiconductor": "InP", "semiconductor_face": "(001)", "contact": "Hf2Ga", "contact_structure": "relaxed from COD 1524524", "contact_space_group": "I4/mcm", "spin": "none, so any magnetic order is left out", "terminating_element": null, "segregated_element": null, "method": "Periodic cells of alternating semiconductor and contact, each with two interfaces and its own orientation of the contact, which takes the strain. The learned potential PET-MAD chose each cell's endings and arrangement. Our DFT code then relaxed all but the semiconductor's middle in r²SCAN (PAW, 480 eV). A barrier joins r²SCAN's Fermi level to the bulk's HSE06 band edges through the electrostatic potential in that middle, with spin–orbit coupling in the valence edge. It and the interface energy are means of the cell's two interfaces. The interface energy is against the bulk semiconductor and the strained contact, whose strain energy is the learned potential's, at the chemical potentials given, which are in the middle of any range that is left free, and against the pure element for any added atoms. That with no reservoir has each cell at the potentials that favour it least, of those that the two crystals allow. A relaxation has settled once its forces are under 0.12 eV/Å and the next step promises under 0.03 eV, or once they are under 0.35 eV/Å and two steps have gained under 0.03 eV.", "check_against_measurements": {"summary": "This method failed its comparison with measurements on such contacts. Against 47 published barriers of cleanly laid contacts on III–V crystals, nearly all pure metals and two on an antimony-covered face, it was 0.30 eV off (root mean square), and 0.19 eV too low on average. The difference between two contacts on one crystal was 0.22 eV off, which is worse than the 0.17 eV of predicting none, though the difference between two semiconductors under one metal did beat that. These compounds, the ordered alloys and interface energies are unchecked. So these values are this method's, and aren't known to be a real contact's.", "properties": {}}, "notes": ["every interface is clean and at 0 K; the search lets the outer 3 to 4 Å of each crystal mix, which for a reactive metal can take up most or all of the contact, as that may be only 11 Å thick", "the search is short and can miss the lowest arrangement, and the barriers have no image lowering or band bending", "the k-mesh is shifted to leave out the zone's centre, so states at a band's very edge aren't sampled; a negative barrier means that the Fermi level lies in the band, and its size is rough", "VASP supplied the band edges' small steps from the k-mesh to the true extrema, and the spin–orbit shift"], "caution": "Some of these results are doubtful; see the notes after them.", "electron_barrier_eV": 0.31, "hole_barrier_eV": 1.03, "hse06_band_gap_eV": 1.34, "interface_energy_J_per_m2": -0.29, "interface_energy_with_no_reservoir_J_per_m2": 0.21, "values_are": "means over the cells", "cells_without_a_result": 0, "barrier_standard_error_eV": 0.12, "barrier_standard_error_is": "from these cells' scatter", "chemical_potentials_against_the_elements_eV": {"In": -0.38, "P": -0.38, "Hf": -0.35, "Ga": -0.7}, "cells": [{"contact_face": "(001)", "contact_strains_percent": [-1.2, -1.2], "area_angstrom2": 87.1, "formula": "Ga20Hf50In40P45", "electron_barrier_eV": 0.1, "hole_barrier_eV": 1.24, "interface_energy_J_per_m2": -0.24, "k_mesh": [4, 4, 1], "largest_force_eV_per_angstrom": 0.035, "relaxation_settled": true, "thickest_mixed_layer_angstrom": 1.0, "contact_atoms": 70, "contact_atoms_over_3.6_angstrom_from_the_semiconductors": 50, "structure_from_the_learned_potential": {"lattice_angstrom": [[4.174, 8.349, 0.0], [-8.349, 4.174, 0.0], [-2.463, 4.413, 40.241]], "species": ["Hf", "Hf", "Hf", "Hf", "Hf", "Hf", "Hf", "Hf", "Ga", "Ga", "Ga", "Ga", "Hf", "Hf", "Hf", "Hf", "Hf", "Hf", "Hf", "Hf", "P", "P", "P", "P", "P", "Hf", "In", "In", "In", "In", "In", "P", "P", "P", "P", "P", "In", "In", "In", "In", "In", "P", "P", "P", "P", "P", "In", "In", "In", "In", "In", "P", "P", "P", "P", "P", "In", "In", "In", "In", "In", "P", "P", "P", "P", "P", "In", "In", "In", "In", "In", "P", "P", "P", "P", "P", "In", "In", "In", "In", "In", "P", "P", "P", "P", "P", "In", "In", "In", "In", "In", "P", "P", "P", "P", "P", "In", "In", "In", "In", "In", "Hf", "P", "P", "P", "P", "P", "Hf", "Hf", "Hf", "Hf", "Hf", "Hf", "Hf", "Hf", "Ga", "Ga", "Ga", "Ga", "Hf", "Hf", "Hf", "Hf", "Hf", "Hf", "Hf", "Hf", "Ga", "Ga", "Ga", "Ga", "Hf", "Hf", "Hf", "Hf", "Hf", "Hf", "Hf", "Hf", "Ga", "Ga", "Ga", "Ga", "Hf", "Hf", "Hf", "Hf", "Hf", "Hf", "Hf", "Hf", "Ga", "Ga", "Ga", "Ga"], "cartesian_positions_angstrom": [[-3.699, 5.678, -16.176], [-0.173, 5.544, -16.183], [-3.837, 2.181, -16.164], [-0.32, 2.023, -16.144], [-2.419, 8.251, -16.138], [2.58, 7.817, -16.11], [-5.968, 8.427, -16.109], [-6.407, 3.447, -16.104], [-4.078, 10.096, -14.907], [0.072, 8.041, -14.812], [-6.187, 5.925, -14.775], [-1.984, 3.863, -14.678], [-1.727, 6.394, -13.666], [-2.345, 1.382, -13.623], [-4.477, 4.146, -13.601], [1.839, 6.3, -13.546], [0.531, 3.526, -13.516], [-7.99, 4.166, -13.52], [-4.516, 7.715, -13.456], [-1.681, 9.729, -13.431], [-4.136, 10.138, -12.286], [0.057, 5.503, -11.876], [-3.669, 5.902, -11.838], [-0.491, 1.787, -11.8], [-4.035, 2.297, -11.77], [-2.0, 4.029, -11.476], [-1.71, 7.64, -11.088], [-6.224, 6.571, -10.905], [2.193, 6.14, -10.386], [-2.186, 10.738, -10.339], [-2.188, 1.75, -9.749], [-6.296, 4.536, -9.066], [-6.246, 8.255, -8.922], [-2.079, 4.171, -8.897], [-2.092, 8.599, -8.814], [2.054, 7.98, -8.616], [-0.09, 8.336, -7.249], [-4.234, 4.229, -7.494], [-4.217, 8.329, -7.402], [0.112, 0.008, -7.373], [0.024, 4.149, -7.43], [-4.183, 2.158, -5.935], [-4.17, 6.254, -5.932], [-4.149, 10.424, -5.927], [0.005, 2.089, -5.915], [-0.02, 6.204, -5.898], [2.087, 6.262, -4.428], [-2.087, 2.087, -4.428], [-2.087, 6.262, -4.428], [-2.087, 10.436, -4.428], [-6.262, 6.262, -4.428], [2.087, 8.349, -2.952], [-2.087, 4.174, -2.952], [-2.087, 8.349, -2.952], [-6.262, 4.174, -2.952], [2.087, 4.174, -2.952], [-4.174, 8.349, -1.476], [0.0, 0.0, -1.476], [0.0, 4.174, -1.476], [0.0, 8.349, -1.476], [-4.174, 4.174, -1.476], [-4.174, 10.436, 0.0], [0.0, 2.087, 0.0], [0.0, 6.262, 0.0], [-4.174, 2.087, 0.0], [-4.174, 6.262, 0.0], [-2.087, 6.262, 1.476], [-2.087, 10.436, 1.476], [-6.262, 6.262, 1.476], [2.087, 6.262, 1.476], [-2.087, 2.087, 1.476], [-2.087, 8.349, 2.952], [-6.262, 4.174, 2.952], [2.087, 4.174, 2.952], [2.087, 8.349, 2.952], [-2.087, 4.174, 2.952], [0.0, 4.174, 4.428], [0.0, 8.349, 4.428], [-4.174, 4.174, 4.428], [-4.174, 8.349, 4.428], [0.0, 0.0, 4.428], [-0.005, 6.238, 5.929], [-4.234, 2.107, 5.898], [-4.181, 6.256, 5.932], [-4.169, 10.432, 5.915], [0.07, 2.095, 5.934], [-6.207, 6.319, 7.492], [2.101, 6.153, 7.375], [-2.102, 2.17, 7.245], [-2.106, 6.305, 7.399], [-2.114, 10.412, 7.434], [1.726, 8.382, 8.625], [-1.832, 4.176, 8.801], [-2.177, 8.331, 8.923], [-6.275, 4.168, 8.894], [-5.897, 8.381, 9.059], [3.837, 8.477, 9.774], [0.307, 4.281, 10.332], [-0.118, 8.242, 10.39], [-3.868, 8.314, 10.9], [-2.777, 3.804, 11.082], [-6.382, 4.087, 11.472], [0.231, 1.957, 11.768], [-4.452, 10.923, 11.795], [-4.509, 5.758, 11.832], [-0.735, 10.383, 11.879], [-0.271, 6.217, 12.283], [-0.688, 3.77, 13.428], [-2.696, 6.613, 13.445], [2.106, 5.898, 13.519], [-2.716, 9.905, 13.516], [0.055, 8.596, 13.548], [-6.267, 6.568, 13.59], [3.49, 8.611, 13.615], [-4.011, 3.818, 13.665], [-6.548, 4.075, 14.671], [-4.486, 8.273, 14.78], [-2.373, 2.015, 14.813], [-0.316, 6.167, 14.911], [1.382, 4.321, 16.095], [1.578, 7.855, 16.113], [-1.984, 8.056, 16.11], [-2.16, 4.506, 16.137], [-4.216, 10.756, 16.143], [0.115, 1.75, 16.166], [-4.735, 5.788, 16.177], [-0.692, 10.612, 16.185], [-0.293, 6.185, 17.484], [-6.558, 4.09, 17.48], [-4.472, 8.276, 17.448], [-2.373, 2.004, 17.46], [-2.788, 6.434, 18.791], [3.482, 8.512, 18.815], [-0.044, 8.67, 18.803], [-6.313, 6.582, 18.808], [-0.54, 3.691, 18.803], [-2.626, 9.958, 18.803], [2.192, 5.934, 18.799], [-4.069, 3.853, 18.821], [-4.467, 8.27, 20.118], [-2.379, 2.005, 20.128], [-0.297, 6.18, 20.12], [-6.555, 4.094, 20.123], [1.392, 4.34, 21.421], [-0.697, 10.608, 21.443], [-4.227, 10.755, 21.426], [-2.134, 4.494, 21.439], [-4.71, 5.784, 21.426], [1.541, 7.862, 21.441], [-1.984, 8.027, 21.43], [0.109, 1.763, 21.448], [-0.302, 6.177, 22.795], [-6.554, 4.101, 22.784], [-4.462, 8.264, 22.76], [-2.384, 2.005, 22.762]]}, "structure_relaxed_in_r2scan": {"lattice_angstrom": [[4.174, 8.349, 0.0], [-8.349, 4.174, 0.0], [-2.445, 4.407, 40.271]], "species": ["Hf", "Hf", "Hf", "Hf", "Hf", "Hf", "Hf", "Hf", "Ga", "Ga", "Ga", "Ga", "Hf", "Hf", "Hf", "Hf", "Hf", "Hf", "Hf", "Hf", "P", "P", "P", "P", "P", "Hf", "In", "In", "In", "In", "In", "P", "P", "P", "P", "P", "In", "In", "In", "In", "In", "P", "P", "P", "P", "P", "In", "In", "In", "In", "In", "P", "P", "P", "P", "P", "In", "In", "In", "In", "In", "P", "P", "P", "P", "P", "In", "In", "In", "In", "In", "P", "P", "P", "P", "P", "In", "In", "In", "In", "In", "P", "P", "P", "P", "P", "In", "In", "In", "In", "In", "P", "P", "P", "P", "P", "In", "In", "In", "In", "In", "Hf", "P", "P", "P", "P", "P", "Hf", "Hf", "Hf", "Hf", "Hf", "Hf", "Hf", "Hf", "Ga", "Ga", "Ga", "Ga", "Hf", "Hf", "Hf", "Hf", "Hf", "Hf", "Hf", "Hf", "Ga", "Ga", "Ga", "Ga", "Hf", "Hf", "Hf", "Hf", "Hf", "Hf", "Hf", "Hf", "Ga", "Ga", "Ga", "Ga", "Hf", "Hf", "Hf", "Hf", "Hf", "Hf", "Hf", "Hf", "Ga", "Ga", "Ga", "Ga"], "cartesian_positions_angstrom": [[-3.708, 5.703, -16.178], [-0.167, 5.553, -16.188], [-3.865, 2.201, -16.179], [-0.335, 2.033, -16.145], [-2.441, 8.275, -16.123], [2.571, 7.831, -16.116], [-5.962, 8.443, -16.107], [-6.435, 3.456, -16.113], [-4.099, 10.117, -14.892], [0.051, 8.055, -14.844], [-6.192, 5.944, -14.824], [-2.002, 3.886, -14.754], [-1.71, 6.378, -13.66], [-2.359, 1.417, -13.659], [-4.489, 4.155, -13.605], [1.79, 6.287, -13.555], [0.487, 3.551, -13.526], [-8.001, 4.231, -13.55], [-4.508, 7.692, -13.461], [-1.675, 9.746, -13.399], [-4.172, 10.142, -12.347], [0.04, 5.499, -11.817], [-3.678, 5.876, -11.819], [-0.571, 1.805, -11.799], [-3.993, 2.295, -11.773], [-2.008, 4.045, -11.397], [-1.742, 7.643, -11.102], [-6.26, 6.595, -10.95], [2.188, 6.142, -10.405], [-2.144, 10.745, -10.397], [-2.221, 1.742, -9.733], [-6.3, 4.528, -9.078], [-6.22, 8.265, -8.918], [-2.067, 4.175, -8.829], [-2.068, 8.619, -8.821], [2.063, 7.967, -8.601], [-0.088, 8.326, -7.243], [-4.251, 4.227, -7.494], [-4.188, 8.321, -7.407], [0.133, -0.004, -7.378], [0.053, 4.153, -7.42], [-4.184, 2.152, -5.924], [-4.172, 6.252, -5.916], [-4.151, 10.418, -5.913], [0.008, 2.082, -5.907], [-0.016, 6.2, -5.876], [2.087, 6.262, -4.428], [-2.087, 2.087, -4.428], [-2.087, 6.262, -4.428], [-2.087, 10.436, -4.428], [-6.262, 6.262, -4.428], [2.087, 8.349, -2.952], [-2.087, 4.174, -2.952], [-2.087, 8.349, -2.952], [-6.262, 4.174, -2.952], [2.087, 4.174, -2.952], [-4.174, 8.349, -1.476], [0.0, 0.0, -1.476], [0.0, 4.174, -1.476], [0.0, 8.349, -1.476], [-4.174, 4.174, -1.476], [-4.174, 10.436, 0.0], [0.0, 2.087, 0.0], [0.0, 6.262, 0.0], [-4.174, 2.087, 0.0], [-4.174, 6.262, 0.0], [-2.087, 6.262, 1.476], [-2.087, 10.436, 1.476], [-6.262, 6.262, 1.476], [2.087, 6.262, 1.476], [-2.087, 2.087, 1.476], [-2.087, 8.349, 2.952], [-6.262, 4.174, 2.952], [2.087, 4.174, 2.952], [2.087, 8.349, 2.952], [-2.087, 4.174, 2.952], [0.0, 4.174, 4.428], [0.0, 8.349, 4.428], [-4.174, 4.174, 4.428], [-4.174, 8.349, 4.428], [0.0, 0.0, 4.428], [-0.015, 6.238, 5.913], [-4.232, 2.103, 5.874], [-4.181, 6.259, 5.914], [-4.176, 10.428, 5.905], [0.067, 2.097, 5.923], [-6.205, 6.339, 7.49], [2.089, 6.127, 7.377], [-2.108, 2.173, 7.241], [-2.112, 6.274, 7.405], [-2.106, 10.382, 7.417], [1.713, 8.372, 8.6], [-1.811, 4.154, 8.819], [-2.16, 8.307, 8.914], [-6.259, 4.154, 8.823], [-5.899, 8.385, 9.074], [3.836, 8.483, 9.732], [0.318, 4.226, 10.391], [-0.111, 8.249, 10.404], [-3.826, 8.345, 10.946], [-2.781, 3.829, 11.101], [-6.378, 4.095, 11.391], [0.218, 1.904, 11.771], [-4.442, 11.003, 11.794], [-4.549, 5.761, 11.813], [-0.744, 10.4, 11.814], [-0.275, 6.253, 12.35], [-0.677, 3.758, 13.4], [-2.73, 6.595, 13.45], [2.158, 5.911, 13.544], [-2.697, 9.946, 13.517], [0.04, 8.643, 13.55], [-6.27, 6.573, 13.602], [3.517, 8.617, 13.655], [-4.048, 3.795, 13.659], [-6.538, 4.086, 14.751], [-4.479, 8.277, 14.806], [-2.369, 2.033, 14.848], [-0.308, 6.182, 14.886], [1.383, 4.344, 16.108], [1.578, 7.859, 16.118], [-1.982, 8.046, 16.102], [-2.149, 4.524, 16.125], [-4.218, 10.764, 16.137], [0.128, 1.778, 16.169], [-4.717, 5.793, 16.168], [-0.696, 10.598, 16.182], [-0.297, 6.194, 17.508], [-6.553, 4.099, 17.483], [-4.471, 8.281, 17.466], [-2.366, 2.018, 17.461], [-2.791, 6.436, 18.806], [3.478, 8.51, 18.832], [-0.049, 8.686, 18.812], [-6.306, 6.594, 18.83], [-0.534, 3.698, 18.814], [-2.622, 9.966, 18.814], [2.193, 5.947, 18.811], [-4.067, 3.865, 18.84], [-4.463, 8.282, 20.124], [-2.379, 2.015, 20.147], [-0.301, 6.194, 20.123], [-6.559, 4.104, 20.136], [1.394, 4.349, 21.431], [-0.695, 10.611, 21.457], [-4.228, 10.766, 21.438], [-2.142, 4.506, 21.45], [-4.705, 5.791, 21.434], [1.549, 7.867, 21.448], [-1.976, 8.038, 21.441], [0.112, 1.774, 21.457], [-0.297, 6.185, 22.805], [-6.553, 4.117, 22.796], [-4.459, 8.277, 22.775], [-2.381, 2.013, 22.762]]}}, {"contact_face": "(100)", "contact_strains_percent": [4.9, -5.6], "area_angstrom2": 104.6, "formula": "Ga18Hf49In48P57", "electron_barrier_eV": 0.3, "hole_barrier_eV": 1.04, "interface_energy_J_per_m2": -0.28, "k_mesh": [4, 2, 1], "largest_force_eV_per_angstrom": 0.117, "relaxation_settled": true, "thickest_mixed_layer_angstrom": 2.1, "contact_atoms": 67, "contact_atoms_over_3.6_angstrom_from_the_semiconductors": 37, "structure_from_the_learned_potential": {"lattice_angstrom": [[8.349, 0.0, 0.0], [0.0, 12.523, 0.0], [1.058, -1.228, 37.518]], "species": ["Ga", "Ga", "Ga", "Ga", "Ga", "Ga", "Hf", "Hf", "Hf", "Hf", "Hf", "Hf", "P", "Hf", "Hf", "Hf", "Hf", "Hf", "Hf", "P", "P", "P", "P", "P", "P", "Hf", "In", "In", "In", "In", "In", "In", "P", "P", "P", "P", "P", "P", "In", "In", "In", "In", "In", "In", "P", "P", "P", "P", "P", "P", "In", "In", "In", "In", "In", "In", "P", "P", "P", "P", "P", "P", "In", "In", "In", "In", "In", "In", "P", "P", "P", "P", "P", "P", "In", "In", "In", "In", "In", "In", "P", "P", "P", "P", "P", "P", "In", "In", "In", "In", "In", "In", "P", "P", "P", "P", "P", "P", "In", "In", "In", "In", "In", "In", "P", "P", "P", "P", "P", "P", "In", "In", "In", "In", "In", "In", "P", "P", "P", "P", "P", "P", "P", "P", "Hf", "Hf", "Hf", "Hf", "Hf", "Hf", "Hf", "Hf", "Hf", "Hf", "Hf", "Hf", "Ga", "Ga", "Ga", "Ga", "Ga", "Ga", "Hf", "Hf", "Hf", "Hf", "Hf", "Hf", "Hf", "Hf", "Hf", "Hf", "Hf", "Hf", "Ga", "Ga", "Ga", "Ga", "Ga", "Ga", "Hf", "Hf", "Hf", "Hf", "Hf", "Hf", "Hf", "Hf", "Hf", "Hf", "Hf", "Hf"], "cartesian_positions_angstrom": [[7.501, 9.57, -15.363], [0.543, 7.474, -15.346], [3.317, 3.334, -15.297], [1.944, 5.408, -15.292], [4.803, 1.308, -15.274], [6.205, 11.741, -15.275], [1.798, 9.902, -14.516], [4.92, 9.226, -14.425], [7.644, 5.041, -14.371], [7.383, 1.706, -14.343], [4.656, 5.897, -14.353], [2.185, 0.836, -14.339], [3.684, 11.335, -13.645], [4.991, 3.147, -13.098], [7.802, 11.104, -13.098], [7.32, 7.893, -13.006], [2.193, 7.108, -13.009], [1.44, 3.458, -12.877], [5.356, 0.24, -12.366], [0.347, 0.775, -12.375], [4.784, 7.655, -12.342], [3.461, 4.941, -12.201], [1.03, 9.352, -12.081], [0.118, 5.752, -11.954], [3.216, 1.65, -11.955], [2.236, 11.784, -11.537], [3.291, 9.24, -10.607], [6.794, 2.432, -10.666], [6.067, 10.39, -10.617], [6.343, 6.409, -10.356], [2.15, 5.9, -10.115], [1.395, 2.061, -9.98], [6.11, 0.162, -9.229], [6.243, 4.293, -8.927], [1.925, 12.285, -8.975], [6.344, 8.491, -8.86], [2.24, 7.991, -8.673], [2.076, 3.994, -8.545], [4.097, 12.556, -7.58], [4.264, 4.133, -7.299], [4.317, 8.319, -7.249], [-0.198, 12.516, -7.549], [-0.11, 4.235, -7.276], [0.068, 8.422, -7.384], [4.184, 2.009, -5.92], [4.21, 6.218, -5.847], [4.183, 10.504, -5.955], [-0.044, 2.051, -5.951], [-0.008, 6.337, -5.882], [-0.015, 10.503, -5.938], [6.262, 10.436, -4.428], [6.262, 2.087, -4.428], [6.262, 6.262, -4.428], [2.087, 10.436, -4.428], [2.087, 2.087, -4.428], [2.087, 6.262, -4.428], [6.262, 0.0, -2.952], [6.262, 4.174, -2.952], [6.262, 8.349, -2.952], [2.087, 0.0, -2.952], [2.087, 4.174, -2.952], [2.087, 8.349, -2.952], [0.0, 8.349, -1.476], [0.0, 12.524, -1.476], [0.0, 4.174, -1.476], [4.174, 8.349, -1.476], [4.174, 12.524, -1.476], [4.174, 4.174, -1.476], [0.0, 10.436, 0.0], [0.0, 2.087, 0.0], [0.0, 6.262, 0.0], [4.174, 10.436, 0.0], [4.174, 2.087, 0.0], [4.174, 6.262, 0.0], [2.087, 6.262, 1.476], [2.087, 10.436, 1.476], [2.087, 2.087, 1.476], [6.262, 6.262, 1.476], [6.262, 10.436, 1.476], [6.262, 2.087, 1.476], [2.087, 8.349, 2.952], [2.087, 0.0, 2.952], [2.087, 4.174, 2.952], [6.262, 8.349, 2.952], [6.262, 0.0, 2.952], [6.262, 4.174, 2.952], [4.174, 4.174, 4.428], [4.174, 8.349, 4.428], [4.174, 12.524, 4.428], [0.0, 4.174, 4.428], [0.0, 8.349, 4.428], [0.0, 0.0, 4.428], [4.206, 6.269, 5.928], [4.162, 10.426, 5.913], [4.195, 2.086, 5.905], [-0.027, 6.28, 5.933], [-0.04, 10.416, 5.926], [0.015, 2.088, 5.89], [6.292, 2.11, 7.359], [6.26, 6.321, 7.466], [6.22, 10.407, 7.42], [2.096, 2.046, 7.344], [2.092, 6.317, 7.346], [2.064, 10.374, 7.362], [2.084, 4.177, 8.748], [6.293, 0.02, 8.806], [2.11, 12.475, 8.822], [6.284, 4.178, 8.888], [2.265, 8.338, 8.937], [6.098, 8.384, 9.074], [0.059, 8.431, 10.111], [0.061, 4.147, 10.32], [4.098, 4.202, 10.298], [4.205, 0.033, 10.324], [0.056, 12.386, 10.327], [4.121, 8.492, 11.051], [8.178, 6.358, 12.05], [0.547, 10.159, 12.154], [6.149, 2.02, 12.19], [2.892, 2.396, 12.227], [5.4, 10.791, 12.238], [3.118, 5.889, 12.26], [8.366, 2.035, 12.284], [5.975, 6.333, 12.299], [1.711, 7.914, 13.114], [7.42, 12.169, 13.156], [6.888, 8.755, 13.153], [1.281, 4.332, 13.155], [4.72, 3.996, 13.201], [4.35, 0.488, 13.208], [1.699, 1.564, 14.447], [4.312, 6.792, 14.45], [1.448, 10.803, 14.521], [4.482, 10.058, 14.519], [7.314, 5.838, 14.554], [7.052, 2.53, 14.596], [0.186, 8.335, 15.444], [1.618, 6.262, 15.428], [7.155, 10.437, 15.475], [2.997, 4.178, 15.466], [4.394, 2.113, 15.508], [5.809, 0.029, 15.523], [2.811, 8.714, 16.47], [5.596, 4.561, 16.5], [8.414, 0.351, 16.507], [5.942, 8.002, 16.492], [0.415, 3.813, 16.506], [3.158, 12.161, 16.472], [0.368, 10.034, 17.818], [3.136, 5.861, 17.803], [5.943, 1.702, 17.855], [5.637, 10.86, 17.841], [8.407, 6.665, 17.804], [2.857, 2.498, 17.834], [0.228, 2.097, 18.824], [3.003, 10.445, 18.774], [5.776, 6.272, 18.796], [1.626, 0.023, 18.849], [4.382, 8.35, 18.828], [7.173, 4.188, 18.831], [4.242, 0.406, 19.888], [7.002, 8.757, 19.859], [1.453, 4.565, 19.836], [7.34, 12.146, 19.88], [1.76, 7.948, 19.821], [4.539, 3.77, 19.86], [1.79, 1.731, 21.2], [4.606, 10.125, 21.082], [7.344, 5.91, 21.135], [7.026, 2.517, 21.17], [1.5, 10.826, 21.125], [4.243, 6.611, 21.157]]}, "structure_relaxed_in_r2scan": {"lattice_angstrom": [[8.349, 0.0, 0.0], [0.0, 12.523, 0.0], [1.036, -1.214, 37.548]], "species": ["Ga", "Ga", "Ga", "Ga", "Ga", "Ga", "Hf", "Hf", "Hf", "Hf", "Hf", "Hf", "P", "Hf", "Hf", "Hf", "Hf", "Hf", "Hf", "P", "P", "P", "P", "P", "P", "Hf", "In", "In", "In", "In", "In", "In", "P", "P", "P", "P", "P", "P", "In", "In", "In", "In", "In", "In", "P", "P", "P", "P", "P", "P", "In", "In", "In", "In", "In", "In", "P", "P", "P", "P", "P", "P", "In", "In", "In", "In", "In", "In", "P", "P", "P", "P", "P", "P", "In", "In", "In", "In", "In", "In", "P", "P", "P", "P", "P", "P", "In", "In", "In", "In", "In", "In", "P", "P", "P", "P", "P", "P", "In", "In", "In", "In", "In", "In", "P", "P", "P", "P", "P", "P", "In", "In", "In", "In", "In", "In", "P", "P", "P", "P", "P", "P", "P", "P", "Hf", "Hf", "Hf", "Hf", "Hf", "Hf", "Hf", "Hf", "Hf", "Hf", "Hf", "Hf", "Ga", "Ga", "Ga", "Ga", "Ga", "Ga", "Hf", "Hf", "Hf", "Hf", "Hf", "Hf", "Hf", "Hf", "Hf", "Hf", "Hf", "Hf", "Ga", "Ga", "Ga", "Ga", "Ga", "Ga", "Hf", "Hf", "Hf", "Hf", "Hf", "Hf", "Hf", "Hf", "Hf", "Hf", "Hf", "Hf"], "cartesian_positions_angstrom": [[7.497, 9.561, -15.374], [0.552, 7.451, -15.346], [3.304, 3.317, -15.335], [1.943, 5.388, -15.291], [4.788, 1.301, -15.305], [6.187, 11.728, -15.27], [1.773, 9.876, -14.535], [4.911, 9.2, -14.451], [7.675, 5.042, -14.382], [7.369, 1.7, -14.314], [4.649, 5.903, -14.358], [2.186, 0.808, -14.366], [3.67, 11.305, -13.684], [4.939, 3.116, -13.14], [7.796, 11.108, -13.089], [7.369, 7.928, -13.006], [2.167, 7.078, -13.017], [1.54, 3.498, -12.95], [5.29, 0.204, -12.362], [0.385, 0.757, -12.389], [4.828, 7.707, -12.338], [3.538, 4.993, -12.148], [1.022, 9.35, -12.077], [0.098, 5.757, -11.947], [3.195, 1.649, -11.957], [2.229, 11.76, -11.536], [3.324, 9.241, -10.626], [6.764, 2.413, -10.68], [6.105, 10.443, -10.585], [6.347, 6.416, -10.366], [2.093, 5.94, -10.123], [1.342, 2.034, -9.986], [6.119, 0.188, -9.156], [6.244, 4.294, -8.938], [1.925, 12.252, -8.958], [6.334, 8.504, -8.859], [2.241, 8.028, -8.67], [2.075, 4.003, -8.58], [4.088, 12.56, -7.572], [4.258, 4.132, -7.324], [4.313, 8.318, -7.243], [-0.191, 12.507, -7.532], [-0.103, 4.231, -7.293], [0.064, 8.433, -7.384], [4.178, 2.022, -5.914], [4.211, 6.213, -5.845], [4.18, 10.503, -5.942], [-0.038, 2.051, -5.94], [-0.008, 6.338, -5.883], [-0.014, 10.502, -5.914], [6.262, 10.436, -4.428], [6.262, 2.087, -4.428], [6.262, 6.262, -4.428], [2.087, 10.436, -4.428], [2.087, 2.087, -4.428], [2.087, 6.262, -4.428], [6.262, 0.0, -2.952], [6.262, 4.174, -2.952], [6.262, 8.349, -2.952], [2.087, 0.0, -2.952], [2.087, 4.174, -2.952], [2.087, 8.349, -2.952], [0.0, 8.349, -1.476], [0.0, 12.524, -1.476], [0.0, 4.174, -1.476], [4.174, 8.349, -1.476], [4.174, 12.524, -1.476], [4.174, 4.174, -1.476], [0.0, 10.436, 0.0], [0.0, 2.087, 0.0], [0.0, 6.262, 0.0], [4.174, 10.436, 0.0], [4.174, 2.087, 0.0], [4.174, 6.262, 0.0], [2.087, 6.262, 1.476], [2.087, 10.436, 1.476], [2.087, 2.087, 1.476], [6.262, 6.262, 1.476], [6.262, 10.436, 1.476], [6.262, 2.087, 1.476], [2.087, 8.349, 2.952], [2.087, 0.0, 2.952], [2.087, 4.174, 2.952], [6.262, 8.349, 2.952], [6.262, 0.0, 2.952], [6.262, 4.174, 2.952], [4.174, 4.174, 4.428], [4.174, 8.349, 4.428], [4.174, 12.524, 4.428], [0.0, 4.174, 4.428], [0.0, 8.349, 4.428], [0.0, 0.0, 4.428], [4.22, 6.269, 5.918], [4.175, 10.428, 5.91], [4.195, 2.088, 5.886], [-0.012, 6.283, 5.929], [-0.014, 10.417, 5.926], [0.027, 2.088, 5.876], [6.297, 2.12, 7.331], [6.274, 6.332, 7.473], [6.24, 10.38, 7.422], [2.105, 2.042, 7.343], [2.112, 6.32, 7.356], [2.091, 10.379, 7.39], [2.111, 4.166, 8.741], [6.331, 0.028, 8.758], [2.127, 12.492, 8.859], [6.308, 4.169, 8.88], [2.273, 8.338, 8.96], [6.099, 8.379, 9.088], [0.057, 8.383, 10.165], [0.091, 4.127, 10.318], [4.133, 4.183, 10.294], [4.283, 0.109, 10.287], [0.042, 12.396, 10.334], [4.104, 8.469, 11.129], [8.157, 6.28, 12.049], [0.534, 10.172, 12.197], [6.132, 2.04, 12.157], [2.903, 2.35, 12.156], [5.366, 10.816, 12.208], [3.067, 5.863, 12.207], [8.376, 2.045, 12.27], [5.948, 6.261, 12.286], [1.599, 7.882, 13.064], [7.412, 12.144, 13.146], [6.868, 8.725, 13.148], [1.273, 4.354, 13.196], [4.643, 3.974, 13.219], [4.38, 0.491, 13.191], [1.736, 1.612, 14.43], [4.258, 6.819, 14.383], [1.458, 10.758, 14.534], [4.531, 10.115, 14.543], [7.293, 5.88, 14.565], [7.026, 2.489, 14.588], [0.177, 8.333, 15.457], [1.605, 6.269, 15.425], [7.167, 10.444, 15.462], [2.98, 4.185, 15.477], [4.383, 2.116, 15.5], [5.812, 0.034, 15.526], [2.814, 8.72, 16.479], [5.584, 4.561, 16.497], [8.426, 0.36, 16.514], [5.91, 8.006, 16.476], [0.388, 3.824, 16.505], [3.142, 12.173, 16.492], [0.362, 10.07, 17.825], [3.13, 5.891, 17.817], [5.944, 1.738, 17.848], [5.627, 10.829, 17.823], [8.39, 6.644, 17.809], [2.852, 2.483, 17.831], [0.216, 2.107, 18.827], [2.99, 10.448, 18.778], [5.771, 6.276, 18.792], [1.614, 0.025, 18.865], [4.37, 8.352, 18.841], [7.16, 4.189, 18.836], [4.229, 0.38, 19.871], [6.996, 8.756, 19.861], [1.442, 4.555, 19.858], [7.331, 12.168, 19.89], [1.752, 7.968, 19.84], [4.53, 3.798, 19.867], [1.757, 1.736, 21.208], [4.566, 10.112, 21.09], [7.332, 5.904, 21.142], [7.009, 2.53, 21.187], [1.46, 10.829, 21.125], [4.224, 6.598, 21.147]]}}, {"contact_face": "(101)", "contact_strains_percent": [-1.8, -6.2], "area_angstrom2": 104.6, "formula": "Ga20Hf47In48P55", "electron_barrier_eV": 0.52, "hole_barrier_eV": 0.81, "interface_energy_J_per_m2": -0.36, "rough_electron_barriers_at_the_semiconductors_upper_and_lower_faces_from_the_field_in_its_middle_eV": [0.43, 0.62], "k_mesh": [4, 2, 1], "largest_force_eV_per_angstrom": 0.093, "relaxation_settled": true, "thickest_mixed_layer_angstrom": 1.0, "contact_atoms": 67, "contact_atoms_over_3.6_angstrom_from_the_semiconductors": 30, "structure_from_the_learned_potential": {"lattice_angstrom": [[8.349, 0.0, 0.0], [0.0, 12.523, 0.0], [-3.128, -0.582, 37.001]], "species": ["Hf", "Hf", "Hf", "Hf", "Ga", "Ga", "Ga", "Ga", "Hf", "Hf", "Hf", "Hf", "Hf", "Hf", "Hf", "P", "P", "Hf", "Ga", "Ga", "Hf", "Hf", "Hf", "Hf", "P", "Ga", "P", "P", "P", "In", "In", "In", "In", "In", "In", "P", "P", "P", "P", "P", "P", "In", "In", "In", "In", "In", "In", "P", "P", "P", "P", "P", "P", "In", "In", "In", "In", "In", "In", "P", "P", "P", "P", "P", "P", "In", "In", "In", "In", "In", "In", "P", "P", "P", "P", "P", "P", "In", "In", "In", "In", "In", "In", "P", "P", "P", "P", "P", "P", "In", "In", "In", "In", "In", "In", "P", "P", "P", "P", "P", "P", "In", "In", "In", "In", "In", "In", "P", "P", "P", "P", "P", "P", "In", "In", "In", "In", "In", "In", "P", "P", "P", "Hf", "Hf", "Hf", "Ga", "Hf", "P", "P", "P", "P", "Hf", "Hf", "Hf", "Hf", "Hf", "Hf", "Hf", "Ga", "Ga", "Ga", "Ga", "Hf", "Hf", "Hf", "Hf", "Hf", "Hf", "Hf", "Hf", "Ga", "Ga", "Ga", "Ga", "Hf", "Hf", "Hf", "Hf", "Hf", "Hf", "Hf", "Hf", "Ga", "Ga", "Ga", "Ga", "Hf", "Hf", "Hf", "Hf"], "cartesian_positions_angstrom": [[6.983, 11.146, -15.924], [2.792, 8.047, -15.887], [6.991, 4.895, -15.833], [2.833, 1.742, -15.771], [0.208, 8.974, -15.552], [4.404, 5.862, -15.496], [4.407, 12.011, -15.489], [0.248, 2.671, -15.431], [5.993, 8.031, -15.284], [1.822, 4.89, -15.233], [6.016, 1.699, -15.197], [1.856, 11.106, -15.172], [4.384, 3.74, -13.773], [0.252, 6.956, -13.686], [0.132, 0.555, -13.658], [6.138, 11.949, -13.542], [1.99, 8.856, -13.471], [4.382, 10.022, -13.414], [6.113, 5.782, -13.35], [1.936, 2.628, -13.208], [3.682, 0.54, -13.022], [7.828, 10.03, -13.027], [7.714, 3.638, -12.936], [3.698, 6.981, -12.95], [6.084, 8.172, -12.675], [1.92, 5.027, -12.504], [1.714, 11.463, -12.487], [5.78, 2.054, -12.467], [8.042, 5.712, -11.514], [5.992, 10.344, -10.486], [1.434, 2.143, -10.413], [2.923, 10.458, -10.34], [5.712, 6.251, -10.249], [2.578, 6.252, -10.154], [6.861, 2.068, -10.075], [2.187, 0.041, -8.988], [2.106, 8.429, -8.925], [6.34, 12.417, -8.904], [2.059, 4.136, -8.835], [6.201, 8.357, -8.844], [6.16, 4.144, -8.783], [4.233, 12.578, -7.432], [4.108, 4.085, -7.309], [4.15, 8.371, -7.33], [0.096, 12.46, -7.424], [-0.043, 4.23, -7.363], [-0.016, 8.372, -7.451], [4.175, 2.037, -5.85], [4.161, 6.244, -5.905], [4.171, 10.486, -5.914], [0.006, 2.069, -5.946], [0.004, 6.31, -5.911], [0.015, 10.417, -5.91], [6.262, 10.436, -4.428], [6.262, 2.087, -4.428], [6.262, 6.262, -4.428], [2.087, 10.436, -4.428], [2.087, 2.087, -4.428], [2.087, 6.262, -4.428], [6.262, 0.0, -2.952], [6.262, 4.174, -2.952], [6.262, 8.349, -2.952], [2.087, 0.0, -2.952], [2.087, 4.174, -2.952], [2.087, 8.349, -2.952], [0.0, 8.349, -1.476], [0.0, 12.524, -1.476], [0.0, 4.174, -1.476], [4.174, 8.349, -1.476], [4.174, 12.524, -1.476], [4.174, 4.174, -1.476], [0.0, 10.436, 0.0], [0.0, 2.087, 0.0], [0.0, 6.262, 0.0], [4.174, 10.436, 0.0], [4.174, 2.087, 0.0], [4.174, 6.262, 0.0], [2.087, 6.262, 1.476], [2.087, 10.436, 1.476], [2.087, 2.087, 1.476], [6.262, 6.262, 1.476], [6.262, 10.436, 1.476], [6.262, 2.087, 1.476], [2.087, 8.349, 2.952], [2.087, 0.0, 2.952], [2.087, 4.174, 2.952], [6.262, 8.349, 2.952], [6.262, 0.0, 2.952], [6.262, 4.174, 2.952], [4.174, 4.174, 4.428], [4.174, 8.349, 4.428], [4.174, 12.524, 4.428], [0.0, 4.174, 4.428], [0.0, 8.349, 4.428], [0.0, 0.0, 4.428], [4.238, 6.26, 5.947], [4.154, 10.441, 5.893], [4.216, 2.077, 5.907], [-0.05, 6.261, 5.855], [-0.02, 10.446, 5.928], [-0.002, 2.081, 5.923], [6.269, 2.051, 7.44], [6.348, 6.235, 7.484], [6.208, 10.453, 7.388], [2.122, 2.082, 7.352], [2.037, 6.302, 7.252], [2.092, 10.445, 7.392], [2.075, 4.246, 8.724], [1.948, 8.308, 8.815], [6.257, 8.392, 8.901], [2.027, 0.03, 8.876], [6.407, 4.083, 8.984], [6.236, 12.492, 8.984], [4.132, 4.753, 10.1], [4.083, 7.853, 10.131], [8.277, 9.126, 10.329], [4.084, 0.104, 10.401], [0.242, 3.616, 10.443], [8.306, 12.211, 10.537], [3.573, 2.623, 11.864], [7.441, 5.826, 12.048], [2.98, 9.116, 12.247], [1.425, 1.349, 12.534], [1.246, 7.23, 12.657], [5.591, 4.156, 12.682], [3.018, 11.484, 12.803], [0.391, 10.403, 13.09], [7.199, 8.256, 13.147], [7.232, 2.13, 13.154], [2.95, 5.305, 13.15], [6.185, 11.17, 13.159], [4.698, 7.269, 13.197], [4.922, 1.0, 13.28], [0.557, 4.204, 13.417], [3.194, 3.05, 14.669], [7.32, 6.199, 14.83], [3.145, 9.317, 14.819], [7.408, 0.015, 14.891], [0.584, 8.416, 15.097], [4.761, 5.257, 15.107], [4.738, 11.53, 15.107], [0.661, 2.151, 15.166], [2.219, 12.443, 15.272], [6.378, 9.364, 15.348], [6.388, 3.081, 15.517], [2.181, 6.217, 15.521], [4.807, 1.174, 16.876], [0.619, 10.574, 16.852], [4.776, 7.438, 16.805], [0.601, 4.3, 16.905], [6.384, 5.232, 17.283], [2.253, 2.062, 17.216], [6.407, 11.476, 17.242], [2.215, 8.362, 17.258], [3.827, 4.298, 17.569], [8.02, 1.189, 17.617], [3.835, 10.584, 17.567], [7.979, 7.462, 17.576], [6.409, 3.051, 19.04], [2.25, 12.44, 19.034], [6.42, 9.327, 19.02], [2.235, 6.179, 18.989], [8.024, 5.292, 19.363], [3.848, 2.155, 19.37], [8.015, 11.555, 19.373], [3.846, 8.408, 19.294], [5.457, 6.208, 19.742], [1.283, 3.06, 19.76], [5.458, 12.472, 19.744], [1.274, 9.346, 19.691]]}, "structure_relaxed_in_r2scan": {"lattice_angstrom": [[8.349, 0.0, 0.0], [0.0, 12.523, 0.0], [-3.122, -0.591, 36.971]], "species": ["Hf", "Hf", "Hf", "Hf", "Ga", "Ga", "Ga", "Ga", "Hf", "Hf", "Hf", "Hf", "Hf", "Hf", "Hf", "P", "P", "Hf", "Ga", "Ga", "Hf", "Hf", "Hf", "Hf", "P", "Ga", "P", "P", "P", "In", "In", "In", "In", "In", "In", "P", "P", "P", "P", "P", "P", "In", "In", "In", "In", "In", "In", "P", "P", "P", "P", "P", "P", "In", "In", "In", "In", "In", "In", "P", "P", "P", "P", "P", "P", "In", "In", "In", "In", "In", "In", "P", "P", "P", "P", "P", "P", "In", "In", "In", "In", "In", "In", "P", "P", "P", "P", "P", "P", "In", "In", "In", "In", "In", "In", "P", "P", "P", "P", "P", "P", "In", "In", "In", "In", "In", "In", "P", "P", "P", "P", "P", "P", "In", "In", "In", "In", "In", "In", "P", "P", "P", "Hf", "Hf", "Hf", "Ga", "Hf", "P", "P", "P", "P", "Hf", "Hf", "Hf", "Hf", "Hf", "Hf", "Hf", "Ga", "Ga", "Ga", "Ga", "Hf", "Hf", "Hf", "Hf", "Hf", "Hf", "Hf", "Hf", "Ga", "Ga", "Ga", "Ga", "Hf", "Hf", "Hf", "Hf", "Hf", "Hf", "Hf", "Hf", "Ga", "Ga", "Ga", "Ga", "Hf", "Hf", "Hf", "Hf"], "cartesian_positions_angstrom": [[6.969, 11.153, -15.926], [2.796, 8.045, -15.872], [6.974, 4.862, -15.838], [2.808, 1.736, -15.744], [0.182, 8.993, -15.535], [4.375, 5.847, -15.459], [4.366, 12.016, -15.479], [0.207, 2.652, -15.42], [5.983, 8.027, -15.267], [1.807, 4.866, -15.229], [5.977, 1.689, -15.216], [1.809, 11.143, -15.164], [4.376, 3.729, -13.716], [0.258, 6.938, -13.714], [0.057, 0.59, -13.547], [6.115, 11.917, -13.552], [1.973, 8.855, -13.488], [4.362, 10.005, -13.44], [6.104, 5.782, -13.377], [1.932, 2.602, -13.193], [3.661, 0.502, -12.981], [7.832, 10.004, -12.999], [7.707, 3.653, -12.921], [3.709, 6.976, -12.899], [6.089, 8.142, -12.67], [1.897, 5.023, -12.509], [1.665, 11.439, -12.485], [5.837, 1.986, -12.505], [8.094, 5.702, -11.466], [6.123, 10.402, -10.512], [1.495, 2.132, -10.433], [3.013, 10.442, -10.373], [5.678, 6.288, -10.27], [2.587, 6.229, -10.153], [6.918, 2.101, -10.08], [2.197, 0.019, -9.004], [2.107, 8.434, -8.946], [6.327, 12.466, -8.887], [2.074, 4.122, -8.824], [6.2, 8.382, -8.847], [6.16, 4.182, -8.802], [4.221, 12.586, -7.43], [4.124, 4.088, -7.31], [4.146, 8.371, -7.343], [0.099, 12.463, -7.433], [-0.042, 4.242, -7.374], [-0.014, 8.376, -7.463], [4.176, 2.043, -5.846], [4.16, 6.246, -5.904], [4.17, 10.486, -5.913], [0.006, 2.076, -5.949], [0.004, 6.318, -5.91], [0.014, 10.421, -5.909], [6.262, 10.436, -4.428], [6.262, 2.087, -4.428], [6.262, 6.262, -4.428], [2.087, 10.436, -4.428], [2.087, 2.087, -4.428], [2.087, 6.262, -4.428], [6.262, 0.0, -2.952], [6.262, 4.174, -2.952], [6.262, 8.349, -2.952], [2.087, 0.0, -2.952], [2.087, 4.174, -2.952], [2.087, 8.349, -2.952], [0.0, 8.349, -1.476], [0.0, 12.524, -1.476], [0.0, 4.174, -1.476], [4.174, 8.349, -1.476], [4.174, 12.524, -1.476], [4.174, 4.174, -1.476], [0.0, 10.436, 0.0], [0.0, 2.087, 0.0], [0.0, 6.262, 0.0], [4.174, 10.436, 0.0], [4.174, 2.087, 0.0], [4.174, 6.262, 0.0], [2.087, 6.262, 1.476], [2.087, 10.436, 1.476], [2.087, 2.087, 1.476], [6.262, 6.262, 1.476], [6.262, 10.436, 1.476], [6.262, 2.087, 1.476], [2.087, 8.349, 2.952], [2.087, 0.0, 2.952], [2.087, 4.174, 2.952], [6.262, 8.349, 2.952], [6.262, 0.0, 2.952], [6.262, 4.174, 2.952], [4.174, 4.174, 4.428], [4.174, 8.349, 4.428], [4.174, 12.524, 4.428], [0.0, 4.174, 4.428], [0.0, 8.349, 4.428], [0.0, 0.0, 4.428], [4.232, 6.261, 5.948], [4.157, 10.437, 5.891], [4.214, 2.08, 5.908], [-0.065, 6.259, 5.855], [-0.028, 10.448, 5.931], [-0.018, 2.085, 5.93], [6.251, 2.061, 7.466], [6.342, 6.222, 7.503], [6.2, 10.457, 7.402], [2.12, 2.082, 7.346], [2.023, 6.303, 7.246], [2.095, 10.45, 7.384], [2.037, 4.244, 8.726], [1.957, 8.31, 8.81], [6.274, 8.393, 8.901], [2.018, 0.022, 8.858], [6.374, 4.09, 9.032], [6.209, 12.498, 9.008], [4.079, 4.783, 10.087], [4.091, 7.825, 10.118], [8.303, 9.136, 10.302], [4.04, 0.103, 10.412], [0.226, 3.492, 10.426], [8.309, 12.241, 10.524], [3.589, 2.64, 11.854], [7.427, 5.885, 12.108], [3.038, 9.127, 12.234], [1.454, 1.325, 12.528], [1.272, 7.26, 12.686], [5.624, 4.179, 12.671], [3.052, 11.478, 12.813], [0.409, 10.415, 13.068], [7.227, 8.246, 13.152], [7.264, 2.15, 13.18], [2.978, 5.313, 13.144], [6.228, 11.177, 13.164], [4.752, 7.271, 13.19], [4.952, 1.04, 13.295], [0.583, 4.226, 13.362], [3.22, 3.063, 14.671], [7.343, 6.192, 14.864], [3.138, 9.286, 14.819], [7.426, 0.035, 14.88], [0.59, 8.428, 15.103], [4.774, 5.264, 15.13], [4.74, 11.519, 15.084], [0.681, 2.174, 15.153], [2.226, 12.451, 15.268], [6.373, 9.372, 15.36], [6.383, 3.087, 15.503], [2.186, 6.21, 15.499], [4.822, 1.167, 16.842], [0.645, 10.585, 16.832], [4.783, 7.437, 16.82], [0.596, 4.294, 16.889], [6.379, 5.242, 17.292], [2.251, 2.074, 17.205], [6.421, 11.47, 17.228], [2.218, 8.357, 17.249], [3.817, 4.316, 17.586], [8.001, 1.184, 17.599], [3.834, 10.565, 17.563], [7.974, 7.472, 17.581], [6.413, 3.045, 19.036], [2.252, 12.43, 19.012], [6.424, 9.329, 19.001], [2.229, 6.188, 18.986], [8.012, 5.283, 19.346], [3.826, 2.138, 19.333], [8.003, 11.554, 19.358], [3.844, 8.4, 19.289], [5.448, 6.204, 19.797], [1.264, 3.055, 19.783], [5.431, 12.47, 19.7], [1.27, 9.35, 19.686]]}}], "notes_on_the_results": {"notes": ["in cells 1, 2 and 3 the two interfaces together are rich in the semiconductor's anions, as the search could choose among a face's endings and add atoms; a real contact with fewer to draw on could have another barrier", "in 1 of its 3 cells the two crystals have mixed, so the interface isn't abrupt: the barrier there is that of the mixed layer found, and not of the contact's own crystal and face, and the interface energy includes the heat of that reaction, as far as this thin cell and short search let it go", "the search could add or remove atoms at the chemical potentials given, as if from a reservoir, and the interface energy includes what that gained; had the two crystals been their only source, with pure elements left over, the same cells would give 0.21 J/m², or less if those elements reacted in turn"]}, "run_times": ["structure search with the learned potential PET-MAD, 3 runs (155 to 172 atoms): 794 to 1,068 s each on 16 vCPUs (AMD EPYC).", "r²SCAN relaxation in our DFT code, 3 runs (155 to 172 atoms): 267 to 420 s each on 16 vCPUs (AMD EPYC).", "r²SCAN single point in our DFT code (155 atoms): 617 s on 60 vCPUs (AMD EPYC).", "r²SCAN single point in our DFT code (172 atoms): 186 s on 60 vCPUs (Intel Xeon).", "r²SCAN single point in our DFT code (170 atoms): 313 s on 16 vCPUs (AMD EPYC)."]}